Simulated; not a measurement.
{"formula": "Li2ZrF6", "space_group": "P-31m", "property": "the electronic and static permittivities, Born charges and optical vibrations at Γ", "method": {"name": "the dielectric response, starting from the crystal as relaxed in r²SCANh", "program": "our DFT code", "run_in": "r²SCANh", "as_run": ["Our DFT code calculated the response to a field and the vibrations at Γ by perturbation theory in r²SCANh, for the relaxed crystal."], "by_quantity": ["birefringence: r²SCANh, of the electrons alone, at long wavelengths; in size", "refractive index: r²SCANh, of the electrons alone, at long wavelengths"], "in_general": "Perturbation theory gives the electronic permittivity and, except in most magnets, the Born charges. Where it can't take the ground state's functional, another stands in. Harmonic vibrations give the ions' part. Against measurements, r²SCAN's electronic permittivity was typically 5% off (HSE06's 2%), at worst 31% high or 66% low, and the top frequency 3%. Across 120 crystals, r²SCAN's static permittivity was typically 4% off below 20, and 21% above. Our DFT code gives the electrons' response and force constants. A repeat uses VASP. Our own scripts take slopes where runs give only forces or Berry phases, impose symmetry and sum rules, find the modes, and apply Gonze and Lee's formulas."}, "notes": ["Our DFT code calculated the response to a field and the vibrations at Γ by perturbation theory in r²SCANh, for the relaxed crystal."], "structure": {"cell": {"a": 4.939, "c": 4.632}, "sites": [["Li", "2c", "1/3", "2/3", 0], ["Zr", "1b", 0, 0, 0.5], ["F", "6k", 0.3303, 0, 0.243]], "relaxed_in": "r²SCANh", "starting_structure": "a measured one from the Crystallography Open Database"}, "values": {"electronic_permittivity": 2.22, "static_permittivity": 8.9, "refractive_index": 1.489, "birefringence": 0.009, "lowest_optical_vibration_at_Γ_in_cm⁻¹": 167, "highest_vibration_at_Γ_without_the_longitudinal_shift_in_cm⁻¹": 585, "highest_vibration_at_Γ_with_the_longitudinal_shift_in_cm⁻¹": 641}, "notes_on_the_results": {"notes": ["Electronic permittivity ε∞, with the ions held: 2.21 in the plane of a and b and 2.23 along c, with a mean of 2.22. Well below the gap and above the vibrations, the mean gives a refractive index of 1.489, and the birefringence is 0.009, with the higher index for a field along c.", "Born charges in e, as means over directions: Li +1.18, Zr +4.59, F −1.16 (principal values −1.93, −0.79 and −0.75).", "Static permittivity, with the ions free and the cell held: 8.25 in the plane of a and b and 10.3 along c, with a mean of 8.94. Of the 6.72 that the ions add to the mean, 1.79 comes from the vibration at 322 cm⁻¹ (kinetic energy 91% Li), 1.45 from that at 167 cm⁻¹ (69% F and 29% Zr) and 1.43 from that at 176 cm⁻¹ (76% F and 24% Zr). The polar vibrations' mean frequency, weighted by what each adds and taken over inverse squares, is 227 cm⁻¹.", "Optical vibrations at Γ, without the longitudinal shift, in cm⁻¹: 167*, 170 (×2), 176* (×2), 212, 243* (×2), 251 (×2), 273, 287, 302, 322* (×2), 345*, 392 (×2), 454* (×2), 487 (×2), 499*, 585. Those marked * are infrared-active. The lowest one's kinetic energy is 69% F and 29% Zr, and the highest one's 100% F. With the field that a long polar wave brings, the highest frequency in any direction is 641 cm⁻¹, and that vibration's kinetic energy is 58% F, 24% Zr and 18% Li."]}, "run_times": {"this_calculation": ["Our DFT code, r²SCANh DFPT Γ-point phonons with their ground state (9 atoms, 5×5×5 k-mesh): 3.0 min on 16 vCPUs (AMD EPYC).", "Our DFT code, r²SCANh single point (9 atoms, 36 k-points): 8 s on 16 vCPUs (AMD EPYC).", "Our DFT code, r²SCANh DFPT permittivity and Born charges with their ground state (9 atoms, 36 k-points): 32 s on 16 vCPUs (AMD EPYC).", "Together these used 59 vCPU-minutes."]}}